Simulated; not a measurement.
{"formula": "Al4C3", "space_group": "R-3m", "property": "lattice thermal conductivity", "of": {"temperature_K": 300}, "method": {"name": "the phonons' Boltzmann equation with three-phonon, four-phonon and isotope scattering, and wave-like tunnelling between branches, on forces from r²SCAN", "program": "The DFT code, phono3py 4.13 and FourPhonon 1.3, with our own scripts for the force constants", "known_error": "In our test of r²SCAN near 300 K on 44 crystals that are bonded in three dimensions, it lay typically 13% above single crystals' measured values and 50% above polycrystals', and one in ten was off by a factor of 2."}, "notes": ["The conductivity is a mean over directions, for the perfect lattice as it is at 0 K, whether or not that survives to this temperature.", "The force constants were fitted to the forces in 114 randomly displaced supercells, with Born charges found by perturbation theory with r²SCAN.", "The strongest bonds set the cubic forces' share, which says little of a loosely held atom.", "The carriers' medians are weighted by the heat that each mode carries, and that of the free path needn't be the product of the other two. These medians follow whichever modes still carry the heat, so more scattering can raise them.", "Branches are counted from the lowest at each wavevector.", "The phonons' mesh has 1,521 wavevectors, and a listed mode's share of the heat is that of all its equivalent wavevectors together. The modes nearest Γ also stand for the longer waves that the mesh misses, so their shares, and those of the lowest frequencies, depend on the mesh.", "Tunnelling between branches is in the conductivity, and is left out of the shares of the heat and of the medians. Tunnelling isn't calculated again for any figure in grains, with one isotope or without four-phonon scattering.", "The grains' walls are taken to scatter every phonon.", "Wavevectors q are in the reciprocal axes of the conventional cell.", "The remaining notes are on the crystal's structure and ground state.", "The gap in r²SCAN is typically 20 to 30% too narrow, by our tests."], "values": {"conductivity_W_per_m_K": 28, "conductivity_by_axis_W_per_m_K": {"a": 29, "b": 29, "c": 28}, "isotopically_pure_conductivity_W_per_m_K": 29, "conductivity_in_100_nm_grains_W_per_m_K": 17, "lattice_thermal_diffusivity_mm2_per_s": 12, "isochoric_heat_capacity_MJ_per_m3_K": 2.38, "heat_carriers": {"median_free_path_nm": 54, "median_speed_km_per_s": 5.8, "median_lifetime_ps": 9.2, "percent_of_heat_capacity_that_carries_half_the_heat": 1.6}, "frequency_below_which_heat_is_carried_cm-1": {"50%": 155, "90%": 374}, "percent_of_heat_by_frequency_cm-1": {"0 to 50": 4, "50 to 100": 20, "100 to 150": 23, "150 to 200": 17, "200 to 250": 10, "250 to 300": 5, "300 to 350": 8, "350 to 400": 6, "400 to 450": 4, "over 450": 3}, "percent_of_heat_by_branch": {"1": 18, "2": 25, "3": 19, "4": 6, "5": 8, "6": 2, "7 to 21": 22}, "modes_that_carry_the_most_heat": [{"branch": 3, "at": "q = (0, 1/13, 1/3)", "equivalent_wavevectors": 6, "frequency_cm-1": 106, "speed_km_per_s": 10, "lifetime_ps": 25, "percent_of_heat": 3.5}, {"branch": 2, "at": "q = (1/13, 0, 0)", "equivalent_wavevectors": 6, "frequency_cm-1": 56, "speed_km_per_s": 6.3, "lifetime_ps": 49, "percent_of_heat": 3.0}, {"branch": 3, "at": "q = (1/13, 0, 0)", "equivalent_wavevectors": 6, "frequency_cm-1": 94, "speed_km_per_s": 10, "lifetime_ps": 16, "percent_of_heat": 2.5}, {"branch": 3, "at": "q = (0, 1/13, 2/3)", "equivalent_wavevectors": 6, "frequency_cm-1": 133, "speed_km_per_s": 10, "lifetime_ps": 24, "percent_of_heat": 2.4}, {"branch": 1, "at": "q = (1/13, 0, 1/3)", "equivalent_wavevectors": 6, "frequency_cm-1": 63, "speed_km_per_s": 6.2, "lifetime_ps": 44, "percent_of_heat": 2.2}, {"branch": 2, "at": "q = (0, 0, 1/3)", "equivalent_wavevectors": 2, "frequency_cm-1": 28, "speed_km_per_s": 6.2, "lifetime_ps": 240, "percent_of_heat": 2.0}, {"branch": 1, "at": "q = (0, 0, 1/3)", "equivalent_wavevectors": 2, "frequency_cm-1": 28, "speed_km_per_s": 6.2, "lifetime_ps": 240, "percent_of_heat": 2.0}, {"branch": 1, "at": "q = (1/13, 0, 2/3)", "equivalent_wavevectors": 6, "frequency_cm-1": 82, "speed_km_per_s": 6.3, "lifetime_ps": 53, "percent_of_heat": 2.0}], "heat_capacity_weighted_anharmonic_linewidth_percent_of_frequency": 1.2, "cubic_forces_at_classical_thermal_displacements_percent_of_harmonic": 13, "four_phonon_percent_of_heat_carrying_phonons_scattering": 4, "tunnelling_percent_of_conductivity": 1}, "structure": {"cell": {"a": 3.337, "c": 24.948}, "sites": [["Al", "6c", 0, 0, 0.1301], ["Al", "6c", 0, 0, 0.2935], ["C", "3a", 0, 0, 0], ["C", "6c", 0, 0, 0.2168]], "relaxed_in": "r²SCAN", "starting_structure": "a measured one from the Crystallography Open Database"}, "ground_state": {"method": "r²SCAN", "program": "dft", "energy_above_hull_meV_per_atom": 0, "magnetic_order": "none"}, "notes_on_the_results": {"notes": ["The conductivity would be 4% higher without four-phonon scattering, and 2% lower in the relaxation-time approximation.", "Our own correction for the longest sound waves, which phono3py's mesh samples poorly, gives 8% of the conductivity.", "A separate calculation of its harmonic spectrum, by frozen waves, found no imaginary mode at its own wavevectors."]}, "run_times": {"this_property": ["Drawing of randomly displaced supercells: 1 s on 4 vCPUs (Intel Xeon).", "r²SCAN single point, 116 runs: from 3 s (21 atoms, 18 k-points) to 9 s (35 atoms, 20 k-points) on 4 vCPUs (AMD EPYC), summing to 10 min.", "r²SCAN single point, 2 runs (35 atoms, 36 k-points): 10 to 11 s each on 16 vCPUs.", "r²SCAN DFPT permittivity and Born charges with their ground state (7 atoms, 256 k-points, 256-point k-mesh for the field's response in a reduced basis): 16 s on 16 vCPUs (AMD EPYC).", "phono3py and FourPhonon, phonon Boltzmann transport with three-phonon scattering and randomly sampled four-phonon processes, after a fit of force constants to given forces (7 atoms, 1,521 three-phonon q-points): 3.7 min on 16 vCPUs (Intel Xeon).", "Together these used 1.9 vCPU-hours."]}}